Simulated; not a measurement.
{"title": "On GaF₃(01-12) at its fivefold site, SiCl₄ hands one Cl to one Ga atom, and leaves with one of the surface's halogen atoms", "sort": "barrier of a ligand exchange", "process": "A model of a step in thermal atomic layer etching. Materials and reagents are varied systematically, so this pair needn't be a known or workable etch.", "equation": "F* + SiCl₄ → Cl* + SiFCl₃", "notation": "A star marks what is bound to the surface. Each gas is the one written molecule, though some would condense or form dimers, as those of Al and Ga do strongly.", "surface": "GaF₃(01-12) at its fivefold site. The reacting atom is one of the top Ga atoms, chosen for its low coordination. It starts with 5 F as neighbours, of which no F is terminal. Only paths that hand the ligand to that atom were searched.", "series": [{"series": "On fluorides and fluorinated surfaces, SiCl₄ hands one Cl to a metal atom, and leaves with one of the surface's halogen atoms", "what_changes": "the surface", "here": "GaF₃(01-12) at its fivefold site"}, {"series": "On surfaces of GaF₃, SiCl₄ hands one Cl to a metal atom, and leaves with one of the surface's halogen atoms", "what_changes": "the face or the site", "here": "GaF₃(01-12) at its fivefold site"}, {"series": "On the fivefold site of the (01-12) face of a trifluoride of corner-sharing octahedra, SiCl₄ hands one Cl to a metal atom, and leaves with one of the surface's halogen atoms", "what_changes": "the compound", "here": "GaF₃"}, {"series": "On GaF₃(01-12) at its fivefold site, a reagent hands one Cl to one Ga atom, and leaves with one of the surface's halogen atoms", "what_changes": "the reagent", "here": "SiCl₄"}, {"series": "On GaF₃(01-12) at its fivefold site, MCl₄ hands one Cl to one Ga atom, and leaves with one of the surface's halogen atoms", "what_changes": "the central atom M", "here": "Si"}, {"series": "On GaF₃(01-12) at its fivefold site, a compound of Si hands one Cl to one Ga atom, and leaves with one of the surface's halogen atoms", "what_changes": "the ligands that stay", "here": "SiCl₄"}, {"series": "On GaF₃(01-12) at its fivefold site, SiCl₄ hands one Cl after another to one Ga atom", "what_changes": "the number that the atom has already", "here": 0}, {"series": "On GaF₃(01-12) at its fivefold site, SiL₄ hands one L to one Ga atom, and leaves with one of the surface's halogen atoms", "what_changes": "the ligand L", "here": "Cl"}], "method": {"slab": "The slab was cut from the crystal, at r²SCAN+rVV10's lattice, as a stoichiometric and nonpolar one whose ending the learned potential PET-MAD chose. Both its sides were relaxed in r²SCAN+rVV10 before its lowest atoms were held. For this record DFT relaxed all but the 56 held atoms of the slab's 192 (Ga₄₈F₁₄₄), in a periodic cell of 14.21 by 14.21 Å at 86° (2.01 nm²) that is 27.5 Å high.", "dft": "Plane-wave PAW DFT, with a cutoff of 570 eV (around which the plane waves fade out), the Γ point alone, Gaussian smearing of 0.02 eV and a dipole correction. Each gas is one molecule in a box, at the same cutoff. Structures were converged on r²SCAN+rVV10's own forces, to 0.03 eV/Å unless a doubt says otherwise, by our optimiser, in which a learned potential only chooses the next point. Each energy is then a single point with a search for lower electronic states, magnetic ones included. The values in HSE06-D3(BJ), rev-vdW-DF2, RPBE and ωB97M-V are such single points on r²SCAN+rVV10's structures, and not those methods' own minima or saddles. RPBE has no dispersion term, so can put a state that dispersion binds, as it does a large adsorbed molecule, far too high.", "search": "Paths were searched with the potential PET-MAD (PET-MAD-S 1.6, learned from r²SCAN without spin), with D3(BJ) added. From 64 choices of reacting atoms it relaxed 196 poses with the bonds half made, tried to climb from 28 of them to saddles, and drove the bonds from 20 other starts, and found 41 paths, repeats included. The choices were of these sorts: Si goes to a terminal F that isn't bonded to that Ga atom; Si goes to a bridging F of the same Ga atom; Si goes to a bridging F that isn't bonded to that Ga atom. 4 of the lowest paths were then tried in DFT. Each saddle has a negative curvature in DFT, and was followed down on both sides. A lower path, or another reaction altogether, may exist. Any barrier between the gas and the path's start wasn't searched for in DFT. Where a path's products lie above its saddle, it was ranked mostly by their energy in the potential. The chosen path began with the reagent's centre already on the anion, so DFT also sought the way there, by drawing that bond apart. The given path starts with the steps that it found. The potential also searched for deeper bound states, from about 30 starts in which the ligand had already passed.", "zero_point_terms": "They are harmonic, from the vibrations of 13 atoms at and around the reacting bonds, with all the others held.", "warnings": "The optimiser's points go through the program's interface for dynamics, which can warn of a trajectory's energy whenever the search jumps to an unrelated structure. A real change of electronic state at a given structure shows against its single point, and is then listed as a doubt."}, "known_errors": ["This sort missed our check against the temperatures at which chlorosilanes begin to exchange Cl for F on fluoride powders, which tests only an order. Over 14 cases, the path's highest point over the free reagent in r²SCAN+rVV10 put 16 of 22 like pairs (73%) in the measured order, where the mark was 75% and chance gives 50%. No other reagent or sort of surface was tested. Si(CH₃)₄, which doesn't react, lay above SiCl₄ on 5 of the 5 fluorides that have both values, where the mark was 5 of 6. No single step's measured barrier was found.", "A search with twice the effort and another seed led DFT to a highest saddle or a product over 0.1 eV lower in 8 of 28 repeated cases (by up to 1.19 eV), and to another sort of outcome in 3. On bare oxides alone, it found a lower one in 4 of 7. A finer k-mesh changed 14 cases' energies by 0.003 eV on average (0.4% of their mean size), and by at most 0.01.", "Molecules and crystals passed our check of the changes between like cases, against measured or tabulated enthalpies, which include the vibrations that these energies lack. r²SCAN+rVV10's mean errors, with their shares of the enthalpies' mean size, were 0.17 eV (5%) for 19 sublimations of halides, 0.10 eV (9%) for 13 gaseous dimers and adducts, 0.31 eV (33%) for 9 gas reactions that each exchange two to four F for Cl (half of it from InF₃ alone) and 0.33 eV (35%) for 4 reactions that form gaseous acetylacetonates. In the first two groups its values mostly lie above the enthalpies. On r²SCAN+rVV10's structures the four shares were 4, 8, 50 and 52% in HSE06-D3(BJ); 11, 10, 39 and 46% in rev-vdW-DF2; 43, 42, 41 and 53% in RPBE; 4, 5, 35 and 24% in ωB97M-V.", "Energies are electronic ones, extrapolated to no smearing, with no zero-point, thermal or entropy terms and no spin–orbit coupling. They hold for this slab and coverage, and the slab's size wasn't varied for this case."], "reacting_bonds": {"site_and_mechanism": "Si goes to a terminal F that isn't bonded to that Ga atom", "bonds_to_form": ["Cl195–Ga44", "Si193–F182"], "bonds_to_break": ["Si193–Cl195"]}, "outcome": "Two saddles were found on the path. This path's largest rise is from the path's end to the products apart. Off this path, a larger rise is the leaving molecule's desorption (with any later settling of the surface), after the exchange, from the most strongly bound state that a separate search found.", "values": [{"quantity": "barrier", "definition": "The energy of saddle 1 less that of the adsorbed complex. It's the path's largest rise from a minimum to a later saddle. The path itself starts 0.09 eV above the latter, and no barrier between those two was calculated. Each method takes its own largest such value, among the sound states that it calculated, so in RPBE it's from the adsorbed complex to saddle 2.", "eV": {"r²SCAN+rVV10": 0.35, "HSE06-D3(BJ)": 0.36, "rev-vdW-DF2": 0.38, "RPBE": 0.7, "ωB97M-V": 0.34}, "agreement": "The slab's 4 methods with dispersion span 0.04 eV, or 11% of r²SCAN+rVV10's value.", "zero_point_term_to_add_eV": {"r²SCAN+rVV10": 0.0}}, {"quantity": "saddle's energy from the gas", "definition": "The energy of saddle 1 less that of the reactants apart. It's negative where the saddle lies below the gas's level. Each method takes its own largest such value, among the sound states that it calculated, so in RPBE it's from the reactants apart to saddle 2.", "eV": {"r²SCAN+rVV10": -0.39, "HSE06-D3(BJ)": -0.27, "rev-vdW-DF2": -0.15, "RPBE": 1.13, "ωB97M-V": -0.35}, "agreement": "The slab's 4 methods with dispersion agree on the sign, and span 0.24 eV, or 62% of r²SCAN+rVV10's value. RPBE, without dispersion, has the opposite sign to r²SCAN+rVV10.", "zero_point_term_to_add_eV": {"r²SCAN+rVV10": 0.02}}, {"quantity": "reverse barrier", "definition": "The energy of saddle 1 less that of the path's end. It's the largest such rise on the way back from the path's end. Each method takes its own largest such value, among the sound states that it calculated, so in RPBE it's from the path's end to saddle 2.", "eV": {"r²SCAN+rVV10": 0.74, "HSE06-D3(BJ)": 0.65, "rev-vdW-DF2": 0.64, "RPBE": 0.61, "ωB97M-V": 0.77}, "agreement": "The slab's 4 methods with dispersion span 0.13 eV, or 18% of r²SCAN+rVV10's value.", "zero_point_term_to_add_eV": {"r²SCAN+rVV10": -0.01}}, {"quantity": "largest rise", "definition": "Each method's own largest rise from one state to a later one, between the reactants and the products, among the path's states that it calculated. In r²SCAN+rVV10 it's from the path's end to the products apart.", "eV": {"r²SCAN+rVV10": 0.54, "HSE06-D3(BJ)": 0.39, "rev-vdW-DF2": 0.38, "RPBE": 1.13, "ωB97M-V": 0.52}, "agreement": "The slab's 4 methods with dispersion span 0.16 eV, or 30% of r²SCAN+rVV10's value.", "zero_point_term_to_add_eV": {"r²SCAN+rVV10": -0.03}}, {"quantity": "adsorption energy", "definition": "The energy of the adsorbed complex less that of the reactants apart. It's negative where the gas binds, before it reacts. Only places near the reacting sites were searched.", "eV": {"r²SCAN+rVV10": -0.74, "HSE06-D3(BJ)": -0.64, "rev-vdW-DF2": -0.54, "RPBE": 0.44, "ωB97M-V": -0.69}, "agreement": "The slab's 4 methods with dispersion agree on the sign, and span 0.20 eV, or 27% of r²SCAN+rVV10's value. RPBE, without dispersion, has the opposite sign to r²SCAN+rVV10.", "zero_point_term_to_add_eV": {"r²SCAN+rVV10": 0.02}}, {"quantity": "reaction energy", "definition": "The energy of the products apart less that of the reactants apart. It's negative where the step releases energy. The surface after was relaxed from this path's end, and may not be in its lowest form.", "eV": {"r²SCAN+rVV10": -0.59, "HSE06-D3(BJ)": -0.53, "rev-vdW-DF2": -0.55, "RPBE": -0.29, "ωB97M-V": -0.6}, "agreement": "The slab's 4 methods with dispersion agree on the sign, and span 0.07 eV, or 12% of r²SCAN+rVV10's value. RPBE, without dispersion, has the same sign as r²SCAN+rVV10.", "zero_point_term_to_add_eV": {"r²SCAN+rVV10": 0.01}}, {"quantity": "reaction energy before anything leaves", "definition": "The energy of the path's end less that of the reactants apart.", "eV": {"r²SCAN+rVV10": -1.14, "HSE06-D3(BJ)": -0.92, "rev-vdW-DF2": -0.79, "RPBE": 0.52, "ωB97M-V": -1.12}, "agreement": "The slab's 4 methods with dispersion agree on the sign, and span 0.35 eV, or 31% of r²SCAN+rVV10's value. RPBE, without dispersion, has the opposite sign to r²SCAN+rVV10.", "zero_point_term_to_add_eV": {"r²SCAN+rVV10": 0.04}}, {"quantity": "desorption energy of what leaves", "definition": "The energy of the products apart less that of the path's end. It includes the surface's relaxation afterwards, and no barrier to it was searched for.", "eV": {"r²SCAN+rVV10": 0.54, "HSE06-D3(BJ)": 0.39, "rev-vdW-DF2": 0.24, "RPBE": -0.81, "ωB97M-V": 0.52}, "agreement": "The slab's 4 methods with dispersion agree on the sign, and span 0.30 eV, or 56% of r²SCAN+rVV10's value. RPBE, without dispersion, has the opposite sign to r²SCAN+rVV10.", "zero_point_term_to_add_eV": {"r²SCAN+rVV10": -0.03}}, {"quantity": "energy of the deepest bound state that a separate search found", "definition": "From the reactants apart. The potential proposed it, and DFT relaxed it. The way into it wasn't calculated. In it the exchange is done, and the molecule that is to leave is still adsorbed. It has the bonds Ga29–F182 2.03, Ga46–Cl195 2.14, F182–Si193 1.64, Si193–Cl194 2.00, Si193–Cl196 2.00 and Si193–Cl197 2.00 Å.", "eV": {"r²SCAN+rVV10": -1.77, "HSE06-D3(BJ)": -1.63, "rev-vdW-DF2": -1.46, "RPBE": -0.48, "ωB97M-V": -1.76}, "agreement": "The slab's 4 methods with dispersion agree on the sign, and span 0.31 eV, or 18% of r²SCAN+rVV10's value. RPBE, without dispersion, has the same sign as r²SCAN+rVV10."}, {"quantity": "rise from that state", "definition": "The energy of the leaving gas and the surface that this state leaves (which is lower than the surface after the step), less that state's. It is the leaving molecule's desorption (with any later settling of the surface), after the exchange, from the most strongly bound state that a separate search found. It matters only if the molecule reaches that state. The other values count from the path's own states.", "eV": {"r²SCAN+rVV10": 1.01, "HSE06-D3(BJ)": 0.88, "rev-vdW-DF2": 0.74, "RPBE": -0.11, "ωB97M-V": 0.97}, "agreement": "The slab's 4 methods with dispersion span 0.27 eV, or 27% of r²SCAN+rVV10's value. RPBE, without dispersion, has the opposite sign to r²SCAN+rVV10."}], "rate_constants": {"about": "log₁₀ of rates in s⁻¹ over one saddle at one site, by harmonic transition-state theory. Each takes its method's energies, and r²SCAN+rVV10's quantum vibrations of the atoms that the zero-point terms cover, with those under 50 cm⁻¹ raised to that. The spread is that of the methods with dispersion. It isn't the whole error, since tunnelling, other paths, anharmonic motion and the other atoms' entropy are left out. None is given where a barrier is too low for the theory, or from a molecule that the method binds by under 3kT. They haven't been checked against measurements, and aren't rates of growth or etching.", "tables": [{"of": "From the gas over saddle 1. It's for a free site and an ideal gas at 1 Torr, and holds while adsorbed molecules mostly desorb again. None is given where they would mostly fill the site. In RPBE another of the path's rises is larger, so there the step can be slower than this.", "rates": [{"celsius": 150, "log10_per_second": {"r²SCAN+rVV10": 4.2, "HSE06-D3(BJ)": 2.7, "rev-vdW-DF2": 1.3, "RPBE": -11.9, "ωB97M-V": 3.7}, "spread_in_decades": 2.9}, {"celsius": 250, "log10_per_second": {"r²SCAN+rVV10": 3.4, "HSE06-D3(BJ)": 2.3, "rev-vdW-DF2": 1.1, "RPBE": -9.6, "ωB97M-V": 3.0}, "spread_in_decades": 2.3}, {"celsius": 350, "log10_per_second": {"r²SCAN+rVV10": 3.0, "HSE06-D3(BJ)": 2.0, "rev-vdW-DF2": 1.0, "RPBE": -7.9, "ωB97M-V": 2.6}, "spread_in_decades": 2.0}]}, {"of": "From the adsorbed complex over saddle 1. The molecule can desorb instead, so this doesn't rank gases by how readily they react. Another stretch of the step rises by more than this barrier, so the whole step can be slower.", "rates": [{"celsius": 150, "log10_per_second": {"r²SCAN+rVV10": 7.6, "HSE06-D3(BJ)": 7.5, "rev-vdW-DF2": 7.2, "RPBE": null, "ωB97M-V": 7.7}, "spread_in_decades": 0.5}, {"celsius": 250, "log10_per_second": {"r²SCAN+rVV10": 8.4, "HSE06-D3(BJ)": 8.3, "rev-vdW-DF2": 8.1, "RPBE": null, "ωB97M-V": 8.5}, "spread_in_decades": 0.4}, {"celsius": 350, "log10_per_second": {"r²SCAN+rVV10": 8.9, "HSE06-D3(BJ)": 8.8, "rev-vdW-DF2": 8.7, "RPBE": null, "ωB97M-V": 9.0}, "spread_in_decades": 0.3}]}, {"of": "Backwards from the path's end over saddle 1. The molecule can desorb instead, so this doesn't rank gases by how readily they react.", "rates": [{"celsius": 150, "log10_per_second": {"r²SCAN+rVV10": 3.5, "HSE06-D3(BJ)": 4.6, "rev-vdW-DF2": 4.8, "RPBE": null, "ωB97M-V": 3.2}, "spread_in_decades": 1.6}, {"celsius": 250, "log10_per_second": {"r²SCAN+rVV10": 5.2, "HSE06-D3(BJ)": 6.1, "rev-vdW-DF2": 6.2, "RPBE": null, "ωB97M-V": 4.9}, "spread_in_decades": 1.3}, {"celsius": 350, "log10_per_second": {"r²SCAN+rVV10": 6.3, "HSE06-D3(BJ)": 7.1, "rev-vdW-DF2": 7.2, "RPBE": null, "ωB97M-V": 6.1}, "spread_in_decades": 1.1}]}]}, "states": {"about": "All of these are r²SCAN+rVV10's, unless a key names another method. An atom's number is its place in the cell, and a bonded neighbour is any atom within about 1.3 times the sum of the covalent radii, which at a saddle can be a mere contact. Energies count from the surface before the step, with any arriving gas far away. An imaginary wavenumber is from DFT's curvature along a direction that the optimiser's model gave, so its size is a lower limit. A slab's gap and edges are those of the whole thin slab at its k-points, surface states and underside included, so they aren't the material's own. Where a molecule has no bound empty level, its LUMO is a state of its box. The dipole is the whole cell's, and is positive where its positive end is on top.", "in_order": [{"state": "the surface before the step", "is": "a minimum", "bonded_neighbours_Å": {"Ga44": "F173 1.83, F96 1.84, F172 1.84, F171 1.85, F175 1.85", "F182": "Ga46 1.74"}, "bader_charges_e": {"Ga44": 2.23, "F182": -0.72}, "gap_eV": {"r²SCAN+rVV10": 4.49, "HSE06-D3(BJ)": 6.03}, "band_edges_from_the_vacuum_eV": {"r²SCAN+rVV10": {"highest_filled": -10.25, "lowest_empty": -5.76}, "HSE06-D3(BJ)": {"highest_filled": -11.43, "lowest_empty": -5.4}}, "dipole_e_Å": 0.0}, {"state": "the arriving gas", "is": "a molecule of SiCl₄", "lengths_Å": {"Si193–Cl195": 2.02}, "bonded_neighbours_Å": {"Si193": "Cl197 2.02, Cl194 2.02, Cl195 2.02, Cl196 2.02", "Cl195": "Si193 2.02"}, "bader_charges_e": {"Si193": 3.03, "Cl195": -0.76}, "homo_lumo_gap_eV": {"r²SCAN+rVV10": 7.08, "HSE06-D3(BJ)": 7.89}}, {"state": "the adsorbed complex", "is": "a minimum off the path, the lowest that was found with the gas whole, which may lie at another site", "energy_eV": -0.74, "lengths_Å": {"Si193–Cl195": 2.0, "Cl194–Ga44": 2.51, "Cl194–F182": 2.95}, "bonded_neighbours_Å": {"Ga44": "F172 1.86, F96 1.87, F171 1.87, F175 1.87, F173 1.89, Cl194 2.51", "F182": "Ga46 1.74", "Si193": "Cl196 1.99, Cl195 2.00, Cl197 2.01, Cl194 2.11", "Cl194": "Si193 2.11, Ga44 2.51", "Cl195": "Si193 2.00"}, "bader_charges_e": {"Ga44": 2.19, "F182": -0.73, "Si193": 3.02, "Cl194": -0.69, "Cl195": -0.73, "sum over the atoms from the gas": 0.14}, "gap_eV": {"r²SCAN+rVV10": 3.74, "HSE06-D3(BJ)": 4.77}, "dipole_e_Å": 0.64, "other_bonds_since_the_reactants": "Ga44–Cl194 formed"}, {"state": "the path's start", "is": "a minimum", "energy_eV": -0.66, "lengths_Å": {"Cl195–Ga44": 4.69, "Si193–F182": 2.99, "Si193–Cl195": 2.0}, "other_bonds_since_the_reactants": "Ga42–Cl196 formed"}, {"state": "saddle 1", "is": "a saddle", "energy_eV": -0.39, "lengths_Å": {"Cl195–Ga44": 3.51, "Si193–F182": 1.89, "Si193–Cl195": 2.07}, "angles_deg": {"Si193–Cl195–Ga44": 123, "Cl195–Si193–F182": 84}, "imaginary_wavenumber_per_cm": 17, "bonded_neighbours_Å": {"Ga44": "F172 1.83, F173 1.84, F96 1.84, F175 1.85, F171 1.87", "F182": "Ga46 1.84, Si193 1.89", "Si193": "F182 1.89, Cl197 2.03, Cl194 2.06, Cl195 2.07, Cl196 2.25", "Cl195": "Si193 2.07"}, "bader_charges_e": {"Ga44": 2.22, "F182": -0.83, "Si193": 3.03, "Cl195": -0.73}, "gap_eV": {"r²SCAN+rVV10": 2.86, "HSE06-D3(BJ)": 3.89}, "dipole_e_Å": 0.2, "other_bonds_since_the_reactants": "Ga42–Cl196 formed"}, {"state": "intermediate 1", "is": "a minimum", "energy_eV": -0.72, "lengths_Å": {"Cl195–Ga44": 2.42, "Si193–F182": 1.69, "Si193–Cl195": 2.33}, "other_bonds_since_the_reactants": "Ga42–Cl196 formed"}, {"state": "saddle 2", "is": "a saddle", "energy_eV": -0.71, "lengths_Å": {"Cl195–Ga44": 2.32, "Si193–F182": 1.67, "Si193–Cl195": 2.54}, "angles_deg": {"Si193–Cl195–Ga44": 114, "Cl195–Si193–F182": 77}, "imaginary_wavenumber_per_cm": 85, "bonded_neighbours_Å": {"Ga44": "F96 1.87, F172 1.88, F175 1.90, F171 1.94, F173 1.94, Cl195 2.32", "F182": "Si193 1.67, Ga46 1.95", "Si193": "F182 1.67, Cl197 2.00, Cl194 2.00, Cl196 2.22, Cl195 2.54", "Cl195": "Ga44 2.32, Si193 2.54"}, "bader_charges_e": {"Ga44": 2.16, "F182": -0.86, "Si193": 3.02, "Cl195": -0.59}, "gap_eV": {"r²SCAN+rVV10": 3.63, "HSE06-D3(BJ)": 4.68}, "dipole_e_Å": 0.74, "other_bonds_since_the_reactants": "Ga42–Cl196 formed"}, {"state": "the path's end", "is": "a minimum", "energy_eV": -1.14, "lengths_Å": {"Cl195–Ga44": 2.16, "Si193–F182": 1.63, "Si193–Cl195": 3.69}, "bonded_neighbours_Å": {"Ga44": "F96 1.89, F172 1.91, F175 1.93, F173 1.97, F171 2.00, Cl195 2.16", "F182": "Si193 1.63, Ga46 2.08", "Si193": "F182 1.63, Cl194 1.97, Cl197 1.99, Cl196 2.04", "Cl195": "Ga44 2.16"}, "bader_charges_e": {"Ga44": 2.11, "F182": -0.87, "Si193": 3.12, "Cl195": -0.59}, "gap_eV": {"r²SCAN+rVV10": 2.84, "HSE06-D3(BJ)": 3.9}, "dipole_e_Å": 0.91, "other_bonds_since_the_reactants": "Ga42–Cl196 formed"}, {"state": "the surface after the step", "is": "a minimum", "lengths_Å": {"Cl195–Ga44": 2.53}, "bonded_neighbours_Å": {"Ga44": "F172 1.86, F175 1.88, F96 1.88, F173 1.91, F171 1.91, Cl195 2.53", "Cl195": "Ga46 2.29, Ga44 2.53"}, "bader_charges_e": {"Ga44": 2.17, "Cl195": -0.53}, "gap_eV": {"r²SCAN+rVV10": 4.18, "HSE06-D3(BJ)": 5.29}, "band_edges_from_the_vacuum_eV": {"r²SCAN+rVV10": {"highest_filled": -9.69, "lowest_empty": -5.51}, "HSE06-D3(BJ)": {"highest_filled": -10.43, "lowest_empty": -5.14}}, "dipole_e_Å": 0.33, "other_bonds_since_the_reactants": "Ga46–Cl195 formed"}, {"state": "the leaving gas", "is": "a molecule of SiCl₃F", "lengths_Å": {"Si193–F182": 1.57}, "bonded_neighbours_Å": {"F182": "Si193 1.57", "Si193": "F182 1.57, Cl194 2.01, Cl196 2.01, Cl197 2.01"}, "bader_charges_e": {"F182": -0.86, "Si193": 3.14}, "homo_lumo_gap_eV": {"r²SCAN+rVV10": 7.46, "HSE06-D3(BJ)": 8.19}}]}, "structures": {"about": "Positions in Å of the reacting groups and the atoms that hold them, with the vacuum along +z. The minima and saddles are r²SCAN+rVV10's. The slab is periodic in its plane, so two bonded atoms may be printed a cell apart.", "the path's start": "Ga42 4.99 11.27 14.87; Ga44 1.16 7.78 14.67; Ga46 4.76 7.74 15.06; F96 -0.48 7.32 15.37; F171 2.96 8.10 14.42; F172 1.00 9.45 15.43; F173 0.59 8.19 12.98; F175 1.55 5.98 14.48; F182 4.35 8.23 16.68; Si193 4.61 10.20 18.92; Cl194 4.90 11.60 20.33; Cl195 2.67 10.07 18.48; Cl196 5.73 10.93 17.29; Cl197 5.44 8.47 19.51", "saddle 1": "Ga42 5.00 11.24 14.93; Ga44 1.16 7.78 14.72; Ga46 4.82 7.70 14.95; F96 -0.48 7.31 15.40; F171 3.00 8.10 14.58; F172 0.91 9.48 15.35; F173 0.64 8.17 13.00; F175 1.56 5.99 14.47; F182 4.63 8.27 16.70; Si193 4.26 9.23 18.28; Cl194 3.87 10.59 19.78; Cl195 2.31 8.66 17.92; Cl196 5.48 10.78 17.21; Cl197 5.49 7.92 19.22", "saddle 2": "Ga42 4.97 11.27 14.92; Ga44 1.27 7.76 15.00; Ga46 4.83 7.68 14.79; F96 -0.51 7.32 15.39; F171 3.08 8.14 14.41; F172 0.91 9.58 15.32; F173 0.76 8.08 13.16; F175 1.58 5.96 14.49; F182 4.54 8.24 16.64; Si193 3.85 9.15 17.86; Cl194 2.41 10.44 18.37; Cl195 2.01 7.54 17.20; Cl196 5.37 10.68 17.32; Cl197 4.57 8.19 19.46", "the path's end": "Ga42 4.99 11.34 14.78; Ga44 1.24 7.67 15.05; Ga46 4.80 7.72 14.87; F96 -0.59 7.28 15.31; F171 3.09 8.16 14.45; F172 0.93 9.53 15.33; F173 0.77 8.06 13.18; F175 1.54 5.89 14.38; F182 4.54 8.41 16.82; Si193 4.63 9.42 18.09; Cl194 2.86 10.11 18.62; Cl195 1.84 7.23 17.09; Cl196 5.81 10.93 17.36; Cl197 5.60 8.41 19.50", "the deeper bound state": "Ga29 -2.10 11.28 14.78; Ga44 1.17 7.78 14.67; Ga46 4.76 7.77 15.14; F96 -0.47 7.32 15.37; F171 2.97 8.11 14.45; F172 1.00 9.46 15.43; F173 0.59 8.19 12.98; F175 1.56 5.98 14.47; F182 -1.49 10.86 16.67; Si193 -1.61 11.03 18.30; Cl194 -1.13 12.92 18.70; Cl195 4.36 8.39 17.15; Cl196 -0.33 9.69 19.04; Cl197 -3.52 10.66 18.76"}, "run_times": ["search for a molecule's low forms with the learned potential OrbMol-v2, 2 runs (5 atoms): 13 to 18 s each on 8 vCPUs (AMD EPYC).", "search for the step's paths with the learned potential PET-MAD and D3(BJ) (197 atoms): 7,249 s on 16 vCPUs (AMD EPYC).", "r²SCAN+rVV10 relaxation, with the learned potential PET-MAD choosing the steps, 12 runs (192 to 197 atoms): 59 to 330 s each on 16 vCPUs (AMD EPYC, Intel Xeon).", "r²SCAN+rVV10 single point, with a search for lower electronic states, 17 runs (192 to 197 atoms): 102 to 242 s each on 16 vCPUs (AMD EPYC, Intel Xeon).", "r²SCAN+rVV10 relaxation of a molecule in the DFT code, with the learned potential PET-MAD choosing the steps, 3 runs (5 atoms): 16 to 34 s each on 8 vCPUs (AMD EPYC).", "r²SCAN+rVV10 single point of a molecule in the DFT code, with a search for lower electronic states, 5 runs (5 atoms): 22 to 35 s each on 8 vCPUs (AMD EPYC).", "r²SCAN+rVV10 search for saddles and their ends in the DFT code, with the learned potential PET-MAD choosing the steps, 2 runs (197 atoms): 1,204 to 2,216 s each on 16 vCPUs (AMD EPYC, Intel Xeon).", "rev-vdW-DF2 single point of a molecule in the DFT code, with a search for lower electronic states, 4 runs (5 atoms): 15 to 31 s each on 8 vCPUs (AMD EPYC).", "RPBE single point of a molecule in the DFT code, with a search for lower electronic states, 4 runs (5 atoms): 8 to 12 s each on 8 vCPUs (AMD EPYC).", "HSE06-D3(BJ) single point of a molecule in the DFT code, with a search for lower electronic states, 4 runs (5 atoms): 16 to 37 s each on 8 vCPUs (AMD EPYC, Intel Xeon).", "ωB97M-V single point of a molecule in the DFT code, with a search for lower electronic states, 4 runs (5 atoms): 55 to 99 s each on 8 vCPUs (AMD EPYC).", "rev-vdW-DF2 single point, with a search for lower electronic states, 5 runs (192 to 197 atoms): 66 to 125 s each on 16 vCPUs (AMD EPYC, Intel Xeon).", "RPBE single point, with a search for lower electronic states, 5 runs (192 to 197 atoms): 50 to 160 s each on 16 vCPUs (AMD EPYC, Intel Xeon).", "HSE06-D3(BJ) single point, with a search for lower electronic states, 3 runs (192 atoms): 19 to 21 s each on one H200.", "ωB97M-V single point, with a search for lower electronic states, 3 runs (192 atoms): 53 to 58 s each on one H200.", "rev-vdW-DF2 single points on 5 structures in the DFT code, with a search for lower electronic states (197 atoms): 535 s on 16 vCPUs (AMD EPYC).", "RPBE single points on 5 structures in the DFT code, with a search for lower electronic states (197 atoms): 451 s on 16 vCPUs (AMD EPYC).", "HSE06-D3(BJ) single points on 5 structures in the DFT code, with a search for lower electronic states (197 atoms): 2,841 s on 16 vCPUs (AMD EPYC).", "a run of the DFT code that needed more memory (192 atoms): 852 s on 16 vCPUs (AMD EPYC).", "ωB97M-V single points on 5 structures in the DFT code, with a search for lower electronic states (197 atoms): 16,374 s on 32 vCPUs (Intel Xeon).", "r²SCAN+rVV10 force constants by finite differences in the DFT code, 6 runs (192 to 197 atoms): 832 to 1,391 s each on 16 vCPUs (AMD EPYC).", "r²SCAN+rVV10 force constants by finite differences in the DFT code, 2 runs (5 atoms): 74 to 119 s each on 8 vCPUs (AMD EPYC).", "search for bound states with the learned potential PET-MAD and D3(BJ) (197 atoms): 344 s on 16 vCPUs (AMD EPYC).", "HSE06-D3(BJ) single point, with a search for lower electronic states, 2 runs (192 to 197 atoms): 21 to 24 s each on one H100.", "ωB97M-V single point, with a search for lower electronic states, 2 runs (192 to 197 atoms): 55 to 61 s each on one H100.", "search for low forms with the learned potential PET-MAD and D3(BJ) (192 atoms): 2,413 s on 16 vCPUs (AMD EPYC).", "r²SCAN+rVV10 relaxation of a molecule in the DFT code, with the learned potential OrbMol-v2 choosing the steps, 2 runs (5 atoms): 16 to 17 s each on 16 vCPUs (AMD EPYC)."]}